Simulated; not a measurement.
{"formula": "CoAs", "space_group": "P6_3/mmc", "property": "orbital make-up of the electronic states", "method": {"name": "r²SCAN, with Löwdin's projections of the states", "program": "our DFT code", "known_error": "In our tests on 61 crystals, our DFT code and VASP agreed within 0.05 eV on a centre and 1 point on a share nine times in ten, but another choice of orbitals often changes a share by 10 to 60% of itself, and typically moves a centre by 0.1 eV, or by 0.3 for an early metal's d and 0.7 for a metal's p."}, "notes": ["Our DFT code projects the states on free atoms' orbitals, made orthogonal by Löwdin's method, and our own script averages over energy, so counts and shares are approximate.", "A shell's centre is the mean energy of the middle 80% of its filled states, over all its element's atoms, and its marks are the means around their 10% and 90% points. Its count includes its share of the bonds, so a formally empty shell has one too.", "Energies are from the Fermi level, and states are counted down to −12 eV, or −17 for As 4s and As 4p. A shell may have gaps between its marks, so its centre is a mean and needn't be a level. Weight in a distant band can pull a mark far out, and the centre too.", "Densities of states are of both spins, and are converged to about 5%, except beside narrow peaks and in dips. Those at the Fermi level are averaged over about 0.1 eV, so beside a steep edge they take in its tail.", "The rest of the states lies in shells that aren't named, such as most elements' outer s, or in no orbital, as between the atoms. Most metals' empty p shells aren't projected on, so their neighbours' counts and shares take in part of that weight.", "The remaining notes are on the crystal's structure and ground state.", "r²SCAN puts the magnetic metals Cr, Fe and Co too low in energy beside many of their compounds, so one that has been made can seem unstable, most of all where that element is among its competing phases."], "caution": "The crystal's structure or ground state is in some doubt; see the notes after the results.", "values": {"filled_shells": {"Co 3d": {"electrons_per_atom": 8.0, "centre_eV": -2.02, "lower_mark_eV": -4.3, "upper_mark_eV": -0.7}, "As 4s": {"electrons_per_atom": 1.7, "centre_eV": -11.92, "lower_mark_eV": -13.6, "upper_mark_eV": -7.9}, "As 4p": {"electrons_per_atom": 3.6, "centre_eV": -4.46, "lower_mark_eV": -7.2, "upper_mark_eV": -2.0}}, "states_at_the_fermi_level_per_eV_per_atom": 0.49, "mean_states_per_eV_per_atom_in_ranges_from_the_fermi_level": {"−1.5 to 0 eV": 1.28, "−0.3 to 0 eV": 0.54, "0 to 0.3 eV": 0.54, "0 to 1.5 eV": 0.55}, "shares_at_the_fermi_level_percent": {"Co 3d": 69, "As 4p": 25, "As 4s": 3, "the rest": 3}, "states_at_the_fermi_level_per_eV_per_atom_of_its_element": {"Co 3d": 0.68, "As 4s": 0.026, "As 4p": 0.24}}, "structure": {"cell": {"a": 3.541, "c": 4.989}, "sites": [["Co", "2a", 0, 0, 0], ["As", "2c", "1/3", "2/3", 0.25]], "relaxed_in": "r²SCAN", "starting_structure": "a calculated one from the Materials Project"}, "ground_state": {"method": "r²SCAN", "program": "our DFT code", "energy_above_hull_meV_per_atom": 43, "magnetic_order": "antiferromagnetic"}, "notes_on_the_results": {"notes": ["Within 1.5 eV of the Fermi level the density of states, per eV and atom and averaged over about 0.1 eV, is highest (2.18) at the lower end of that range. Within 1.5 eV of the Fermi level it is lowest (0.45) at +0.90 eV.", "The remaining notes are on the crystal's structure and ground state.", "Another structure of this formula, a measured one (COD 9007662) in space group Pnma, lies 26 meV per atom below the crystal.", "DFT often gives a metal weak moments that the real one lacks, so this one's may not be real.", "In its magnetic order, a distortion strains the crystal by up to 0.2%, which is averaged out in the structure that is given."]}, "run_times": {"this_property": ["Our DFT code, r²SCAN single point with density of states (8 atoms, 420 k-points, 2,717-point k-mesh for the density of states, spin-polarised): 51 s on 16 vCPUs (AMD EPYC)."]}}